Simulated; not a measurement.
{"formula": "TmAgSn", "space_group": "P6_3mc", "property": "Seebeck coefficient against doping and temperature", "of": {"carriers": "holes"}, "method": {"name": "Boltzmann equation at a constant relaxation time, on HSE06's bands without spin–orbit coupling, as our own script fitted them to its levels and r²SCAN's", "program": "Our DFT code and BoltzTraP2 26.3.1", "known_error": "In our tests on five undoped semimetals at 300 K, it had the wrong sign in two, and missed the measured coefficients by 8 to 79 μV/K, while it gave another, Fe₂VAl, a false gap of about 1 eV. In later tests with our DFT code on ScAs and WSi₂, whose bands overlap by over 1 eV, it had the right signs, and missed their small coefficients by up to 7 μV/K. Our only test on a doped crystal whose bands overlap by over 0.1 eV in r²SCAN was Cu₃SbSe₄, which is really a semiconductor, and there it missed measured coefficients by up to 370 μV/K. Those tests were with spin–orbit coupling."}, "notes": ["Each mass is that of one parabolic band with as many holes and the same conductivity or Seebeck coefficient. Those are of the holes alone, and count the undoped crystal's own among them.", "The values without an axis are for grains of all orientations side by side.", "While one sign of carrier conducts, the coefficient depends on how the relaxation time changes with energy, and not on its length. The second set of values has scattering in proportion to the density of states, which in doped crystals missed measurements by more, nearly always falling short, and sometimes had the wrong sign. Among undoped semimetals it had the measured sign in CoSi, NbP, NbAs, TaAs and ScAs, but on r²SCAN's bands not in Fe₂VAl.", "Doping only moves the Fermi level in the static crystal's bands, which is crude at 10²¹ per cm³. Phonon drag and polarons are left out, and whether the crystal can be so doped or so heated isn't calculated.", "The remaining notes are on the crystal's structure and ground state.", "Tm is calculated as trivalent, with its 4f electrons held in the core, so their moment and levels are left out. Its PAW file is pslibrary's, regenerated with an added f projector that was set by agreement with VASP.", "The ground state's values with spin–orbit coupling are our DFT code's without it, plus the changes that VASP finds in r²SCAN, since our DFT code can't add it with our PAW files that hold 4f electrons in the core."], "caution": "Some of these results are doubtful; see the notes after them.", "structure": {"cell": {"a": 4.663, "c": 7.334}, "sites": [["Tm", "2a", 0, 0, 0], ["Ag", "2b", "1/3", "2/3", 0.1782], ["Sn", "2b", "1/3", "2/3", 0.7788]], "relaxed_in": "r²SCAN", "starting_structure": "a calculated one from the Materials Project"}, "values": {"net_doping_per_cm3": [1e+18, 1e+19, 1e+20, 1e+21], "seebeck_coefficient_microvolt_per_K": {"300 K": [-11, -11, -11, 5], "600 K": [-21, -21, -21, 8], "900 K": [-28, -28, -27, 10]}, "seebeck_coefficient_with_scattering_by_density_of_states_microvolt_per_K": {"300 K": [4, 4, 4, -19], "600 K": [8, 8, 8, -16], "900 K": [10, 10, 9, -13]}, "seebeck_coefficient_by_axis_microvolt_per_K": {"a": {"300 K": [-11, -11, -11, 2], "600 K": [-22, -22, -21, 2], "900 K": [-29, -29, -28, 2]}, "c": {"300 K": [-10, -10, -9, 16], "600 K": [-18, -18, -16, 29], "900 K": [-23, -23, -19, 40]}}, "conductivity_over_relaxation_time_1e18_per_ohm_m_s": {"300 K": [98, 98, 95, 76], "600 K": [98, 98, 95, 78], "900 K": [99, 98, 96, 83]}, "conductivity_over_relaxation_time_by_axis_1e18_per_ohm_m_s": {"a": {"300 K": [120, 120, 120, 90], "600 K": [120, 120, 120, 93], "900 K": [120, 120, 120, 99]}, "c": {"300 K": [47, 46, 45, 46], "600 K": [47, 47, 46, 48], "900 K": [49, 49, 48, 52]}}, "undoped_seebeck_coefficient_microvolt_per_K": {"300 K": -11, "600 K": -21, "900 K": -28}, "undoped_seebeck_coefficient_with_scattering_by_density_of_states_microvolt_per_K": {"300 K": 4, "600 K": 8, "900 K": 10}, "undoped_seebeck_coefficient_by_axis_microvolt_per_K": {"a": {"300 K": -11, "600 K": -22, "900 K": -29}, "c": {"300 K": -10, "600 K": -18, "900 K": -23}}, "undoped_conductivity_over_relaxation_time_1e18_per_ohm_m_s": {"300 K": 98, "600 K": 98, "900 K": 99}, "undoped_conductivity_over_relaxation_time_by_axis_1e18_per_ohm_m_s": {"a": {"300 K": 120, "600 K": 120, "900 K": 120}, "c": {"300 K": 47, "600 K": 47, "900 K": 49}}, "undoped_carriers_of_each_sign_per_cm3": {"300 K": 4.6e+20, "600 K": 4.8e+20, "900 K": 5.1e+20}, "fermi_level_below_the_valence_band_top_eV": {"300 K": [0.85, 0.85, 0.87, 1.14], "600 K": [0.85, 0.86, 0.88, 1.13], "900 K": [0.86, 0.87, 0.89, 1.12]}, "conductivity_mass_in_electron_masses": {"300 K": [0.22, 0.22, 0.23, 0.37], "600 K": [0.23, 0.23, 0.24, 0.38], "900 K": [0.24, 0.24, 0.25, 0.38]}, "seebeck_mass_in_electron_masses": {"300 K": [0.2, 0.2, 0.2, 0.22], "600 K": [0.2, 0.2, 0.19, 0.26], "900 K": [0.2, 0.2, 0.2, 0.32]}, "highest_power_factor_over_relaxation_time_1e10_W_per_m_K2_s": {"300 K": 0.2, "600 K": 0.44, "900 K": 0.76}, "doping_at_that_power_factor_per_cm3": {"300 K": 1e+21, "600 K": 1e+21, "900 K": 1e+21}, "seebeck_coefficient_at_that_power_factor_microvolt_per_K": {"300 K": 5, "600 K": 8, "900 K": 10}, "overlap_of_these_bands_eV": 1.08}, "ground_state": {"method": "r²SCAN", "program": "our DFT code", "energy_above_hull_meV_per_atom": 0, "magnetic_order_without_4f_moments": "none"}, "notes_on_the_results": {"notes": ["The bands are r²SCAN's, corrected by a fit to HSE06's own levels at 58 k-points. Near the edges the fit misses a point that is left out of it by about 1 meV, on average.", "The bands have an overlap of 1.08 eV, against an overlap of 0.97 eV in r²SCAN. A narrow gap or an overlap can change much with the method, and these results with it. The 4f electrons of Tm are held in the core. That leaves out their moments, which would scatter the carriers, and their levels, which may lie in the gap and trap them.", "Within 0.3 eV of their top, the valence bands have maxima at a point near k = (0, 0, 0.12) (2 valleys, shared by 2 bands). Here k is in the reciprocal axes of the conventional cell. Valleys with a barrier of under 15 meV between them count as one.", "These bands leave out spin–orbit coupling, which our DFT code can't give with the PAW files that we made to hold 4f in the core. It would change the coefficient wherever it splits or moves a band's edge, and may well split the holes', which several bands share. In VASP's r²SCAN, the bands have an overlap of 0.96 eV with it, and an overlap of 0.97 eV without.", "BoltzTraP2 interpolated the bands from 665 k-points that symmetry leaves distinct, and misses further points in and around the overlap by about 3 meV.", "If the real crystal has a gap, even HSE06 may leave it too narrow or closed, since the structure was relaxed without one, which can move the bonds that set it.", "The undoped crystal's own electrons and holes change the coefficient by 10 μV/K or more up to 10²⁰ per cm³ at 300 K, up to 10²⁰ at 600 K and up to 10²¹ at 900 K, and the second set's often at heavier doping and lower temperature too. Those values, of which some even have their sign reversed, hang on the overlap, and on giving electrons and holes the same relaxation time.", "The undoped values hang on the overlap, and the coefficient above all on the assumption that electrons and holes have the same relaxation time. At 300, 600 and 900 K the two sets disagree even in its sign, so the bands alone don't settle it.", "The highest power factor is sought among the dopings of 10¹⁷ to 10²¹ per cm³ that give the coefficient the carriers' own sign, and leave the Fermi level within 0.5 eV of the overlap. At 300, 600 and 900 K it is still rising at one of those limits. At 300, 600 and 900 K its coefficient is under 100 μV/K in size, so the carriers' own conduction of heat would leave a poor thermoelectric.", "The remaining notes are on the crystal's structure and ground state.", "Only estimates put some other structures of this formula higher, so one may still be lower. They rest partly on a stored DFT result in VASP's r²SCAN, shifted by a fit to the scale of our DFT code's r²SCAN, and partly on structures that a learned potential relaxed, and DFT didn't."]}, "run_times": {"this_property": ["Our DFT code, r²SCAN single point with band energies, 7 runs (6 atoms, 486 k-points): from 10 s (bands at 7 k-points) to 23 s (bands at 246 k-points) on 4 vCPUs (AMD EPYC), summing to 1.9 min.", "Gaussian-process model of a hybrid's correction to the bands, 3 runs: 1 to 2 s each on 4 vCPUs (Intel Xeon), summing to 4 s.", "Our DFT code, HSE06 single point with band energies, 2 runs (6 atoms, 75 k-points, light settings): 2.1 min (bands at 20 k-points) and 2.5 min (bands at 28 k-points) on 16 vCPUs (AMD EPYC).", "BoltzTraP2, band interpolation and Boltzmann transport (6 atoms, 11 bands, 665 irreducible k-points): 24 s on 4 vCPUs (Intel Xeon).", "BoltzTraP2, band interpolation and search for valleys (6 atoms, 11 bands, 665 irreducible k-points): 20 s on 4 vCPUs (Intel Xeon).", "Together these used 84 vCPU-minutes."]}}